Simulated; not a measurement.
{"material": "amorphous TaYO₄ on Si", "family": "amorphous insulators on silicon, germanium and other cubic channels", "design": {"channel": "Si", "host": "Y", "guest": "Ta", "share": 0.5, "nitrogen": 0}, "what": "one periodic stack of amorphous TaYO₄ and Si(001), with two interfaces", "formula": "Ta18Y18O88Si88", "method": "A stack is periodic, with two abrupt interfaces on Si(001), and has no native oxide, interlayer, hydrogen or fixed charge. The insulator has just enough extra anions to take the electrons of the faces' cut bonds. The insulator was melted and quenched between the faces by the learned potential PET-MAD, with every mass set to 25 u, under restraints that keep the channel whole, its back bonds free of anions, the anions apart and the film unpolarised. Then r²SCAN relaxed it for up to about eight steps at one k-point, with the channel's inner planes held, and lined up the two sides by the potentials at their atoms. The insulator's edges are medians over 6 cells of the glass alone, which PET-MAD quenched and r²SCAN relaxed. They are from PBE0 with 1/ε∞ of exact exchange, in one snapshot of PET-MAD's zero-point and 300 K vibrations. The channel's edges are HSE06's at r²SCAN's lattice, with the valence edge raised as spin–orbit coupling raises r²SCAN's. The code is our DFT code, but for the channel's lattice and spin–orbit shift and the glass's ε∞, which are VASP's.", "check_against_measurements": {"summary": "This method failed its check, against internal photoemission from one group on 12 channels and photoemission from seven groups on silicon. Between channels, a change in the insulator's conduction edge over the channel's valence edge was 0.68 eV off (root mean square), where 0.5 was allowed and predicting no change gives 0.70. A change of insulator was 0.69 eV off for electrons, against 0.64, and 0.87 for holes, against 0.92. Without silica, both were about twice as far off as predicting no change. Against internal photoemission, the conduction edges of insulators other than silica lay 0.5 eV too low on silicon, on average, and 0.5 eV too high on germanium. Barriers for holes were 0.7 eV too high on average, and Al₂O₃'s and HfO₂'s on silicon 0.9 to 2.3 eV too high. Nine of the alloy channels weren't compared, SiGe among them. The channel's gap, which the barrier for electrons subtracts, is unchecked, as are the density, the permittivity and the bonds.", "properties": {}}, "caveats": ["The potential feels no long-range field, and it sets where the ions near the interface end up, and so the interface's dipole. Melting eight pairs again in r²SCAN moved their mean barriers by up to 0.7 eV, and the standard errors leave that out.", "A stack has a gap if r²SCAN gives it over 0.3 eV at its one k-point. The others are averaged in, and the mean is unsound if they are the majority.", "By our own rule, a cell is partly crystallised if its cations' strongest Bragg peak is over half a perfect crystal's. Glassy ones have 0.15 to 0.4 of it, and some lie between.", "The hybrid's gaps of these glasses can miss those of real films by about 2 eV either way. Silica's is 9.9 eV against a measured 8.9 (Afanas'ev and Stesmans, 2000)."], "against_photoemission": "This very pair wasn't compared. In the check's Ta₂O₅ on Si, the barrier for holes is 0.53 eV above one group's measured value. In the check's Y₂O₃ on Si, the insulator's conduction edge over the channel's valence edge is 0.13 eV below the median of 2 series of measurements (whose values span 0.4 eV), and the barrier for holes is 0.14 eV below the median of 2 series of measurements (whose values span 0.8 eV). This design may miss by another amount.", "this_stack": {"electron_barrier_ev": 1.271, "hole_barrier_ev": 3.544, "r2scan_gap_at_one_k_point_ev": 1.143}, "mean_of_all_stacks": {"electron_barrier_ev": 1.166, "hole_barrier_ev": 3.645, "percent_with_a_gap": 100.0}, "partly_crystallised": false, "strongest_bragg_peak_of_the_cations": 0.401, "mean_atom_of_the_channel_faces": {"bonds_to_insulator_anions": 2.0, "bonds_to_insulator_cations": 0.0, "bonds_along_the_face": 0.0, "share_with_under_four_bonds": 0.0}, "largest_force_left_ev_angstrom": 0.162, "quench_ps": 13.8, "structure_from_learned_potential": {"lattice_angstrom": [[10.88, 0.0, 0.0], [0.0, 10.88, 0.0], [0.0, 0.0, 31.934]], "sites_fractional": [["Si", 0.0071, 0.0367, 0.4243], ["Si", 0.211, 0.2385, 0.4275], ["Si", 0.9691, 0.4742, 0.4316], ["Si", 0.2722, 0.764, 0.4271], ["Si", 0.4697, 0.9764, 0.4259], ["Si", 0.7597, 0.27, 0.4295], ["Si", 0.512, 0.5264, 0.4295], ["Si", 0.7182, 0.7317, 0.4296], ["Si", 0.112, 0.3795, 0.3839], ["Si", 0.3653, 0.1297, 0.3871], ["Si", 0.119, 0.8762, 0.3886], ["Si", 0.3751, 0.6272, 0.3828], ["Si", 0.6177, 0.3781, 0.3874], ["Si", 0.8669, 0.1361, 0.3817], ["Si", 0.6197, 0.8747, 0.3845], ["Si", 0.869, 0.6246, 0.3886], ["Si", 0.9977, 0.2526, 0.3393], ["Si", 0.2455, 0.9984, 0.3428], ["Si", 0.9971, 0.749, 0.3442], ["Si", 0.2476, 0.499, 0.342], ["Si", 0.4968, 0.2499, 0.3434], ["Si", 0.7475, 0.9994, 0.3417], ["Si", 0.5003, 0.7498, 0.34], ["Si", 0.7478, 0.4999, 0.3429], ["Si", 0.125, 0.125, 0.2981], ["Si", 0.375, 0.375, 0.2981], ["Si", 0.125, 0.625, 0.2981], ["Si", 0.375, 0.875, 0.2981], ["Si", 0.625, 0.125, 0.2981], ["Si", 0.875, 0.375, 0.2981], ["Si", 0.625, 0.625, 0.2981], ["Si", 0.875, 0.875, 0.2981], ["Si", 0.0, 0.0, 0.2555], ["Si", 0.25, 0.25, 0.2555], ["Si", 0.0, 0.5, 0.2555], ["Si", 0.25, 0.75, 0.2555], ["Si", 0.5, 0.0, 0.2555], ["Si", 0.75, 0.25, 0.2555], ["Si", 0.5, 0.5, 0.2555], ["Si", 0.75, 0.75, 0.2555], ["Si", 0.125, 0.375, 0.2129], ["Si", 0.375, 0.125, 0.2129], ["Si", 0.125, 0.875, 0.2129], ["Si", 0.375, 0.625, 0.2129], ["Si", 0.625, 0.375, 0.2129], ["Si", 0.875, 0.125, 0.2129], ["Si", 0.625, 0.875, 0.2129], ["Si", 0.875, 0.625, 0.2129], ["Si", 0.0, 0.25, 0.1703], ["Si", 0.25, 0.0, 0.1703], ["Si", 0.0, 0.75, 0.1703], ["Si", 0.25, 0.5, 0.1703], ["Si", 0.5, 0.25, 0.1703], ["Si", 0.75, 0.0, 0.1703], ["Si", 0.5, 0.75, 0.1703], ["Si", 0.75, 0.5, 0.1703], ["Si", 0.125, 0.125, 0.1278], ["Si", 0.375, 0.375, 0.1278], ["Si", 0.125, 0.625, 0.1278], ["Si", 0.375, 0.875, 0.1278], ["Si", 0.625, 0.125, 0.1278], ["Si", 0.875, 0.375, 0.1278], ["Si", 0.625, 0.625, 0.1278], ["Si", 0.875, 0.875, 0.1278], ["Si", 0.0008, 0.001, 0.0855], ["Si", 0.2557, 0.2466, 0.0855], ["Si", 0.0061, 0.4948, 0.0843], ["Si", 0.2598, 0.7424, 0.0852], ["Si", 0.5067, 0.9933, 0.0836], ["Si", 0.7545, 0.2456, 0.0828], ["Si", 0.5063, 0.4932, 0.086], ["Si", 0.7553, 0.7441, 0.0856], ["Si", 0.1396, 0.3756, 0.0414], ["Si", 0.3795, 0.1194, 0.0427], ["Si", 0.1335, 0.8735, 0.0476], ["Si", 0.3901, 0.6168, 0.0422], ["Si", 0.629, 0.3722, 0.0411], ["Si", 0.8813, 0.1223, 0.0382], ["Si", 0.6318, 0.8615, 0.0407], ["Si", 0.8848, 0.6223, 0.0428], ["Si", 0.0425, 0.2265, 0.0006], ["Si", 0.2362, 0.0072, 0.0021], ["Si", 0.0087, 0.7604, 0.0036], ["Si", 0.2887, 0.4774, 0.9977], ["Si", 0.4867, 0.2587, 0.9999], ["Si", 0.7881, 0.9547, 0.0007], ["Si", 0.5308, 0.7137, 0.9957], ["Si", 0.7436, 0.5149, 0.0007], ["Y", 0.3724, 0.1755, 0.5986], ["O", 0.7248, 0.1057, 0.7741], ["O", 0.4572, 0.6542, 0.7652], ["O", 0.0799, 0.1229, 0.7985], ["Ta", 0.8016, 0.0876, 0.7225], ["Ta", 0.9723, 0.7268, 0.8625], ["O", 0.8166, 0.4451, 0.9635], ["O", 0.8865, 0.9388, 0.7363], ["O", 0.9973, 0.0001, 0.5391], ["O", 0.6161, 0.6273, 0.4431], ["Y", 0.3805, 0.4365, 0.903], ["O", 0.0694, 0.5856, 0.8423], ["O", 0.1993, 0.0954, 0.874], ["O", 0.0977, 0.3714, 0.7096], ["O", 0.9548, 0.2821, 0.8644], ["O", 0.8261, 0.99, 0.8627], ["O", 0.3703, 0.8731, 0.4403], ["O", 0.2362, 0.3693, 0.863], ["O", 0.0207, 0.2928, 0.9547], ["O", 0.2453, 0.3157, 0.4709], ["O", 0.7398, 0.9949, 0.5291], ["O", 0.1287, 0.3522, 0.7934], ["O", 0.6999, 0.2205, 0.4748], ["O", 0.5436, 0.7052, 0.6771], ["Ta", 0.7131, 0.9185, 0.8971], ["O", 0.8893, 0.7878, 0.5587], ["O", 0.5233, 0.0241, 0.4718], ["Y", 0.262, 0.65, 0.6105], ["Y", 0.865, 0.1442, 0.8244], ["Y", 0.5398, 0.217, 0.7962], ["Ta", 0.6072, 0.2419, 0.9004], ["O", 0.2662, 0.7587, 0.7984], ["O", 0.2116, 0.7513, 0.6675], ["Ta", 0.0752, 0.2342, 0.7452], ["O", 0.4398, 0.429, 0.7203], ["Ta", 0.8926, 0.3424, 0.919], ["O", 0.17, 0.7919, 0.567], ["Ta", 0.3704, 0.0547, 0.7114], ["O", 0.4692, 0.9046, 0.7218], ["O", 0.9068, 0.291, 0.7649], ["O", 0.7305, 0.9652, 0.9538], ["O", 0.4575, 0.7505, 0.9544], ["O", 0.536, 0.1905, 0.9578], ["Y", 0.2645, 0.7416, 0.9287], ["Y", 0.0647, 0.5769, 0.6915], ["O", 0.5922, 0.4162, 0.9054], ["O", 0.0264, 0.5152, 0.4752], ["O", 0.3548, 0.6086, 0.8689], ["O", 0.5975, 0.5737, 0.8248], ["Ta", 0.5368, 0.5027, 0.7746], ["O", 0.8661, 0.4871, 0.8859], ["O", 0.2456, 0.6827, 0.4679], ["O", 0.4269, 0.4054, 0.8035], ["O", 0.5823, 0.4074, 0.6261], ["O", 0.9075, 0.0136, 0.4618], ["Ta", 0.8821, 0.8895, 0.5034], ["Ta", 0.8114, 0.4189, 0.7179], ["O", 0.4579, 0.6219, 0.606], ["Ta", 0.8703, 0.746, 0.6158], ["O", 0.3432, 0.1556, 0.807], ["O", 0.2475, 0.2055, 0.7243], ["O", 0.6551, 0.3727, 0.7649], ["Ta", 0.3214, 0.4237, 0.5092], ["Y", 0.0601, 0.9091, 0.6955], ["O", 0.8923, 0.5367, 0.7541], ["O", 0.5862, 0.0411, 0.8913], ["O", 0.1148, 0.8046, 0.8849], ["Ta", 0.6324, 0.8352, 0.701], ["O", 0.3521, 0.8836, 0.8698], ["Y", 0.1032, 0.6598, 0.511], ["O", 0.7742, 0.2224, 0.9253], ["Ta", 0.0932, 0.941, 0.5809], ["Ta", 0.2809, 0.3899, 0.6974], ["O", 0.9029, 0.8625, 0.9918], ["Y", 0.3078, 0.7476, 0.729], ["Y", 0.8772, 0.7474, 0.7669], ["O", 0.8651, 0.3691, 0.4428], ["O", 0.0409, 0.742, 0.7289], ["O", 0.6441, 0.6165, 0.9803], ["O", 0.9037, 0.4587, 0.6738], ["O", 0.2879, 0.9471, 0.959], ["O", 0.0962, 0.7145, 0.9671], ["O", 0.8396, 0.6453, 0.828], ["O", 0.3694, 0.2936, 0.6566], ["O", 0.6824, 0.0092, 0.69], ["O", 0.7588, 0.7974, 0.4733], ["Y", 0.4538, 0.7444, 0.8322], ["O", 0.2082, 0.0606, 0.5918], ["O", 0.6839, 0.2357, 0.8463], ["Y", 0.3799, 0.0435, 0.9063], ["O", 0.7616, 0.2507, 0.6973], ["O", 0.7351, 0.6323, 0.6073], ["O", 0.5338, 0.1325, 0.5579], ["O", 0.8403, 0.763, 0.9015], ["O", 0.9875, 0.1243, 0.7087], ["O", 0.1142, 0.1313, 0.4421], ["Y", 0.2411, 0.5339, 0.8095], ["Y", 0.7013, 0.6024, 0.8831], ["O", 0.9873, 0.8378, 0.8181], ["O", 0.1384, 0.1163, 0.9891], ["O", 0.2392, 0.5357, 0.5442], ["O", 0.001, 0.6497, 0.6272], ["O", 0.3894, 0.0515, 0.6555], ["O", 0.6146, 0.7905, 0.8744], ["O", 0.4394, 0.2353, 0.8825], ["O", 0.3857, 0.3637, 0.9819], ["O", 0.2349, 0.544, 0.7369], ["O", 0.2314, 0.955, 0.7294], ["Ta", 0.5947, 0.5738, 0.6356], ["O", 0.6664, 0.4997, 0.6966], ["Y", 0.5638, 0.3074, 0.6845], ["Y", 0.9344, 0.4531, 0.8188], ["Y", 0.181, 0.9145, 0.8303], ["O", 0.3703, 0.3189, 0.5488], ["O", 0.6825, 0.7793, 0.7512], ["O", 0.2293, 0.4943, 0.654], ["O", 0.4954, 0.162, 0.7315], ["Ta", 0.2083, 0.2211, 0.8336], ["O", 0.9882, 0.9056, 0.6282], ["Ta", 0.6245, 0.1012, 0.5106], ["O", 0.4533, 0.4784, 0.4749], ["O", 0.2687, 0.5363, 0.9513], ["O", 0.0094, 0.8039, 0.4812], ["O", 0.7818, 0.7952, 0.6668]]}, "structure_after_r2scan": {"lattice_angstrom": [[10.88, 0.0, 0.0], [0.0, 10.88, 0.0], [0.0, 0.0, 31.934]], "sites_fractional": [["Si", 0.0059, 0.0343, 0.4222], ["Si", 0.2096, 0.2357, 0.4257], ["Si", 0.9711, 0.4725, 0.4291], ["Si", 0.2712, 0.7674, 0.4248], ["Si", 0.4697, 0.9783, 0.4242], ["Si", 0.7586, 0.2725, 0.4282], ["Si", 0.5099, 0.5258, 0.4269], ["Si", 0.7133, 0.7321, 0.427], ["Si", 0.1122, 0.3777, 0.3826], ["Si", 0.3655, 0.1308, 0.3863], ["Si", 0.1172, 0.8759, 0.3873], ["Si", 0.372, 0.6271, 0.3818], ["Si", 0.6164, 0.3779, 0.3862], ["Si", 0.8645, 0.136, 0.3813], ["Si", 0.618, 0.8763, 0.383], ["Si", 0.8688, 0.6257, 0.3885], ["Si", 0.9965, 0.251, 0.3387], ["Si", 0.2454, 0.9983, 0.3423], ["Si", 0.9964, 0.7481, 0.3433], ["Si", 0.247, 0.498, 0.341], ["Si", 0.4968, 0.2495, 0.3425], ["Si", 0.7474, 0.9993, 0.3409], ["Si", 0.4991, 0.7489, 0.3393], ["Si", 0.7482, 0.5002, 0.3425], ["Si", 0.125, 0.125, 0.2981], ["Si", 0.375, 0.375, 0.2981], ["Si", 0.125, 0.625, 0.2981], ["Si", 0.375, 0.875, 0.2981], ["Si", 0.625, 0.125, 0.2981], ["Si", 0.875, 0.375, 0.2981], ["Si", 0.625, 0.625, 0.2981], ["Si", 0.875, 0.875, 0.2981], ["Si", 0.0, 0.0, 0.2555], ["Si", 0.25, 0.25, 0.2555], ["Si", 0.0, 0.5, 0.2555], ["Si", 0.25, 0.75, 0.2555], ["Si", 0.5, 0.0, 0.2555], ["Si", 0.75, 0.25, 0.2555], ["Si", 0.5, 0.5, 0.2555], ["Si", 0.75, 0.75, 0.2555], ["Si", 0.125, 0.375, 0.2129], ["Si", 0.375, 0.125, 0.2129], ["Si", 0.125, 0.875, 0.2129], ["Si", 0.375, 0.625, 0.2129], ["Si", 0.625, 0.375, 0.2129], ["Si", 0.875, 0.125, 0.2129], ["Si", 0.625, 0.875, 0.2129], ["Si", 0.875, 0.625, 0.2129], ["Si", 0.0, 0.25, 0.1703], ["Si", 0.25, 0.0, 0.1703], ["Si", 0.0, 0.75, 0.1703], ["Si", 0.25, 0.5, 0.1703], ["Si", 0.5, 0.25, 0.1703], ["Si", 0.75, 0.0, 0.1703], ["Si", 0.5, 0.75, 0.1703], ["Si", 0.75, 0.5, 0.1703], ["Si", 0.125, 0.125, 0.1278], ["Si", 0.375, 0.375, 0.1278], ["Si", 0.125, 0.625, 0.1278], ["Si", 0.375, 0.875, 0.1278], ["Si", 0.625, 0.125, 0.1278], ["Si", 0.875, 0.375, 0.1278], ["Si", 0.625, 0.625, 0.1278], ["Si", 0.875, 0.875, 0.1278], ["Si", 0.0003, 0.0017, 0.0849], ["Si", 0.2553, 0.2475, 0.0849], ["Si", 0.0045, 0.4963, 0.0841], ["Si", 0.2574, 0.7451, 0.085], ["Si", 0.5056, 0.9949, 0.0832], ["Si", 0.7543, 0.2462, 0.0829], ["Si", 0.5042, 0.4957, 0.0862], ["Si", 0.7535, 0.7456, 0.085], ["Si", 0.1375, 0.3769, 0.041], ["Si", 0.3799, 0.1219, 0.0411], ["Si", 0.1323, 0.8748, 0.0458], ["Si", 0.3876, 0.6205, 0.0423], ["Si", 0.6285, 0.3756, 0.0418], ["Si", 0.8798, 0.124, 0.0371], ["Si", 0.6284, 0.8634, 0.0398], ["Si", 0.8839, 0.6246, 0.0419], ["Si", 0.0421, 0.2278, 0.9999], ["Si", 0.2349, 0.0106, 0.0008], ["Si", 0.0033, 0.7649, 0.0017], ["Si", 0.2858, 0.4819, 0.9982], ["Si", 0.4857, 0.2684, 0.0002], ["Si", 0.784, 0.9575, 0.0002], ["Si", 0.5267, 0.7155, 0.9949], ["Si", 0.7393, 0.519, 0.0011], ["Y", 0.367, 0.1793, 0.5968], ["O", 0.7639, 0.071, 0.7753], ["O", 0.4314, 0.6552, 0.7646], ["O", 0.0521, 0.1374, 0.8021], ["Ta", 0.8009, 0.0786, 0.7206], ["Ta", 0.9734, 0.7519, 0.8601], ["O", 0.8109, 0.4473, 0.9627], ["O", 0.8647, 0.9166, 0.713], ["O", 0.005, 0.9849, 0.5346], ["O", 0.6133, 0.6267, 0.4407], ["Y", 0.3775, 0.455, 0.9035], ["O", 0.0674, 0.6074, 0.8421], ["O", 0.1781, 0.1149, 0.883], ["O", 0.0765, 0.3705, 0.7081], ["O", 0.9768, 0.295, 0.8639], ["O", 0.8187, 0.0022, 0.8641], ["O", 0.3695, 0.8756, 0.4379], ["O", 0.2267, 0.3904, 0.8654], ["O", 0.0201, 0.2985, 0.9543], ["O", 0.2458, 0.3095, 0.4696], ["O", 0.7394, 0.9996, 0.5263], ["O", 0.1153, 0.3704, 0.7938], ["O", 0.6969, 0.2245, 0.4733], ["O", 0.5225, 0.7092, 0.678], ["Ta", 0.7033, 0.9286, 0.8964], ["O", 0.862, 0.7872, 0.5584], ["O", 0.5225, 0.026, 0.4702], ["Y", 0.2614, 0.6513, 0.611], ["Y", 0.8469, 0.1634, 0.8282], ["Y", 0.4825, 0.2419, 0.8068], ["Ta", 0.6029, 0.2556, 0.9001], ["O", 0.2535, 0.7749, 0.7975], ["O", 0.2131, 0.7825, 0.6614], ["Ta", 0.0645, 0.244, 0.7494], ["O", 0.4205, 0.4233, 0.7147], ["Ta", 0.8929, 0.3558, 0.9194], ["O", 0.1541, 0.7774, 0.5678], ["Ta", 0.345, 0.06, 0.7165], ["O", 0.4372, 0.9033, 0.7195], ["O", 0.8918, 0.3117, 0.7683], ["O", 0.7235, 0.9706, 0.9533], ["O", 0.4524, 0.7494, 0.953], ["O", 0.5424, 0.2091, 0.9569], ["Y", 0.2547, 0.7489, 0.9296], ["Y", 0.0279, 0.5708, 0.6949], ["O", 0.5889, 0.4292, 0.9027], ["O", 0.0371, 0.5068, 0.4722], ["O", 0.3556, 0.6264, 0.8677], ["O", 0.6111, 0.5734, 0.8141], ["Ta", 0.5309, 0.5132, 0.7666], ["O", 0.8561, 0.4885, 0.8823], ["O", 0.2445, 0.691, 0.4666], ["O", 0.4117, 0.4257, 0.8008], ["O", 0.5889, 0.3922, 0.6454], ["O", 0.909, 0.0053, 0.4599], ["Ta", 0.8736, 0.8837, 0.5014], ["Ta", 0.7873, 0.4173, 0.7242], ["O", 0.4502, 0.585, 0.6117], ["Ta", 0.8264, 0.7658, 0.6154], ["O", 0.2895, 0.1696, 0.8131], ["O", 0.2333, 0.2166, 0.7246], ["O", 0.6175, 0.3479, 0.7597], ["Ta", 0.3219, 0.42, 0.507], ["Y", 0.0521, 0.896, 0.6863], ["O", 0.8854, 0.5472, 0.7525], ["O", 0.5788, 0.0534, 0.8914], ["O", 0.1174, 0.8279, 0.8811], ["Ta", 0.6004, 0.8545, 0.6982], ["O", 0.3541, 0.9212, 0.8592], ["Y", 0.1045, 0.654, 0.5085], ["O", 0.7801, 0.2308, 0.9158], ["Ta", 0.0914, 0.9358, 0.5796], ["Ta", 0.2584, 0.3975, 0.6929], ["O", 0.898, 0.8662, 0.9893], ["Y", 0.2769, 0.749, 0.7284], ["Y", 0.8682, 0.7616, 0.7641], ["O", 0.8649, 0.3704, 0.4411], ["O", 0.0442, 0.7457, 0.7301], ["O", 0.64, 0.6181, 0.98], ["O", 0.8611, 0.4578, 0.6763], ["O", 0.2853, 0.9496, 0.957], ["O", 0.0822, 0.7202, 0.9623], ["O", 0.8412, 0.6623, 0.8255], ["O", 0.3201, 0.3121, 0.6474], ["O", 0.6434, 0.0356, 0.6963], ["O", 0.7461, 0.8008, 0.471], ["Y", 0.4419, 0.7642, 0.8287], ["O", 0.2139, 0.0497, 0.5913], ["O", 0.6611, 0.2439, 0.8429], ["Y", 0.3676, 0.0587, 0.905], ["O", 0.7544, 0.2471, 0.7012], ["O", 0.7176, 0.6251, 0.6155], ["O", 0.532, 0.1334, 0.5571], ["O", 0.8351, 0.7733, 0.8982], ["O", 0.9789, 0.1267, 0.7153], ["O", 0.113, 0.1281, 0.4402], ["Y", 0.2401, 0.546, 0.8079], ["Y", 0.7002, 0.6164, 0.8758], ["O", 0.9807, 0.859, 0.8142], ["O", 0.1374, 0.1187, 0.9864], ["O", 0.2411, 0.5328, 0.542], ["O", 0.9513, 0.699, 0.6463], ["O", 0.4048, 0.1007, 0.6643], ["O", 0.6081, 0.8013, 0.87], ["O", 0.4339, 0.2504, 0.8808], ["O", 0.3847, 0.3715, 0.9806], ["O", 0.215, 0.55, 0.7353], ["O", 0.2039, 0.9631, 0.7313], ["Ta", 0.5821, 0.5619, 0.6461], ["O", 0.6483, 0.5324, 0.7145], ["Y", 0.549, 0.2587, 0.6937], ["Y", 0.9364, 0.4726, 0.8176], ["Y", 0.1761, 0.9434, 0.8244], ["O", 0.3754, 0.3178, 0.5467], ["O", 0.6712, 0.7959, 0.7452], ["O", 0.1911, 0.5164, 0.6539], ["O", 0.4623, 0.1418, 0.7479], ["Ta", 0.1613, 0.2426, 0.8445], ["O", 0.971, 0.9273, 0.6221], ["Ta", 0.6215, 0.105, 0.5093], ["O", 0.4514, 0.4767, 0.4723], ["O", 0.2631, 0.5447, 0.952], ["O", 0.9901, 0.7841, 0.4793], ["O", 0.7098, 0.8515, 0.6479]]}, "definitions": "The barrier for holes is the channel's valence edge less the insulator's, and that for electrons is the insulator's conduction edge less the channel's. By our own rule, the glass's valence edge passes over one filled level for every 20 anions, which in oxides usually puts it 0.2 to 0.7 eV under the highest, and with nitrogen can put it further. Its conduction edge passes over up to as many empty levels that are spread over fewer than ten atoms.", "run_times": ["r²SCAN and HSE06 on the channel's crystal in our DFT code (8 atoms): 26 s on 16 vCPUs (Intel Xeon).", "melt, quench and vibrations of the glass with PET-MAD, 6 runs (96 atoms): 1,339 to 1,531 s each on 4 vCPUs (AMD EPYC).", "r²SCAN relaxation of the glass in our DFT code, 6 runs (96 atoms): 94 to 526 s each on 16 vCPUs (AMD EPYC, Intel Xeon).", "levels of the glass in our DFT code, once with HSE06 and twice with dielectric-dependent PBE0, 6 runs (96 atoms): 187 to 313 s each on 16 vCPUs (AMD EPYC, Intel Xeon).", "melt and quench of the insulator on the channel with PET-MAD, 10 runs (212 atoms): 615 to 3,014 s each on 16 vCPUs (AMD EPYC, Intel Xeon).", "r²SCAN relaxation of the stack in our DFT code, 10 runs (212 atoms): 126 to 382 s each on 16 vCPUs (AMD EPYC, Intel Xeon)."]}